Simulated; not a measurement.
{"property": "how strain changes a hop's barrier", "host": "zinc-blende ZnSe", "formula": "ZnSe", "defect": "an interstitial B", "symbol": "B_i", "method": "Plane-wave PAW DFT in our DFT code, in a supercell of 256 sites with one k-point away from Γ, Gaussian smearing of 0.01 eV and no symmetry, at 0 K and without vibrations, dispersion or spin–orbit coupling. The starts are the lowest form and the highest saddle of the lowest path for long-range travel that a search with elastic bands had found in r²SCAN, without strain and with an older build. r²SCAN relaxed the atoms to 0.005 eV/Å without strain, and to 0.01 at each strain of the series. The saddle, to twice those forces, came from a minimum-mode search that tested its curvature and order once but not its ends, and was mostly followed by relaxations across that mode and our own Newton steps along it. HSE06 and PBEsol each moved the atoms again, without strain. Each method has its own lattice and elastic constants, and its cutoff's middle is 450 eV in r²SCAN, 390 eV in HSE06 and 390 eV in PBEsol. Each relaxed cell was searched for lower electronic states. A strained one starts from the unstrained structure and magnetic order, so another form may come lower under strain. Dipoles come from the stress less the perfect supercell's, averaged over the defect's own symmetry. Charged formation energies have Kumagai and Oba's correction, with r²SCAN's static permittivity and its slope in the strain. Their dipoles take the band edge's own slope, in place of the program's estimated offset. A barrier is a plain difference of energies.", "known_error": "This kind missed its check against measurements. The main methods missed five measured migration volumes, all small, by 93% of their mean size on average. Only one was in a host with a gap, germanium, where r²SCAN has the right sign but over twice the size. No saddle's anisotropy was checked. A migration volume can depend on the supercell's size, mostly in oxides and Ge. In r²SCAN a larger supercell changed 13 of 77 migration volumes by over 10% and 0.5 Å³, with a median of 19% among those. Ten of them were among the 32 in oxides, and two among the five in Ge.", "definitions": "Strain and stress are positive in tension. The conventional cell's a lies along x and its b in the plane of x and y, and tensors are listed as xx, yy, zz, yz, xz and xy. The elastic dipole is minus the formation energy's slope in the strain, with the atoms' chemical potentials fixed. The relaxation volume is that energy's slope in the pressure, where 1 Å³ is 6.24 meV/GPa. It's the crystal's change of volume at a fixed number of sites. An atom's listed neighbours are only its nearest, and may leave out bonds that are over about a tenth longer. A charged defect's values depend on where its electrons go, and have the Fermi level tied to the valence band's top unless they name the conduction band. Where a strain splits either edge, dipoles and slopes take its mean. The barrier is the saddle's energy over the lowest form's, which needn't lie beside it, and leaves out the defect's formation. The migration dipole is the saddle's less the mean over the lowest form's orientations, and a positive migration volume means that pressure raises the barrier. Under biaxial strain the crystal is a film on the named plane with a free face, and under uniaxial stress a bar along the named direction with free sides, both by linear elasticity. Slopes are for the printed orientation under each equivalent plane or direction. The series takes at each sign the one that lowers the energy most, as if the defect could turn, and does so for the form and the saddle separately, so it gives the easiest copy of this hop, which needn't be enough for long-range travel. The barrier's slopes hold only while a strain splits the lowest form's orientations by less than kT.", "notes": ["Another form lay within 0.15 eV of the lowest, and could fall below it under strain.", "This charge needn't be the stable one at a given Fermi level."], "host_crystal": {"space_group": "F-43m", "a_b_c_Å": {"r²SCAN": [5.667, 5.667, 5.667], "HSE06": [5.701, 5.701, 5.701], "PBEsol": [5.634, 5.634, 5.634]}, "volume_per_atom_Å3": {"r²SCAN": 22.74, "HSE06": 23.16, "PBEsol": 22.35}, "bulk_modulus_GPa": {"r²SCAN": 65, "HSE06": 62, "PBEsol": 65}, "elastic_constants_in_r²SCAN_GPa": {"C11": 90, "C12": 53, "C44": 41}, "band_gap_eV": {"r²SCAN": 1.88, "HSE06": 2.34, "PBEsol": 1.24}, "gap_under_pressure_meV_per_GPa": {"r²SCAN": 65.6, "HSE06": 72.1, "PBEsol": 60.9}}, "lowest_form": {"charge": 1, "net_spin_μB": 0, "structure_in_r²SCAN": {"point_group_within_0.04_Å": "3m", "in_words": "One B has 1 Zn at 1.93 Å and 3 Se at 2.12 Å, and lies 0.52 Å from a site of Zn, which in the perfect crystal has 4 neighbours at a mean 2.45 Å. One Zn has 1 B at 1.93 Å and 1 Se at 2.20 Å, and lies 1.05 Å from a site of Se, which in the perfect crystal has 4 neighbours at a mean 2.45 Å. One Se lies between the sites, with 1 Zn at 2.20 Å and 3 Zn at 2.50 Å. The host's other largest moves are Zn by 0.32 Å, Zn by 0.32 Å, Zn by 0.32 Å and Se by 0.30 Å.", "nearest_atoms_Å": ["Se 1.22 -1.22 -1.22", "B -1.17 1.17 1.17", "Zn -0.05 0.05 0.05", "Se -2.28 -0.25 2.28", "Se -2.28 2.28 -0.25", "Se 0.25 2.28 2.28", "Zn 2.19 0.87 -2.19", "Zn 2.19 -2.19 0.87", "Zn -0.86 -2.19 -2.19"]}, "Bader_charges_and_volumes_in_r²SCAN": "B +0.47 e and 8.9 Å³; Zn +0.51 e and 19.6 Å³; Se -0.81 e and 27.4 Å³; the perfect host's Se -0.84 e and 30.9 Å³; the perfect host's Zn +0.84 e and 14.6 Å³", "elastic_dipole_eV": {"r²SCAN": [5.4, 5.4, 5.4, 6.5, -6.5, -6.5], "HSE06": [4.8, 4.8, 4.8, 6.4, -6.4, -6.4], "PBEsol": [4.8, 4.8, 4.8, 5.9, -5.9, -5.9]}, "relaxation_volume_Å3": {"r²SCAN": 13.3, "HSE06": 12.4, "PBEsol": 11.7}, "relaxation_volume_with_the_Fermi_level_at_the_conduction_band_Å3": {"r²SCAN": 23.8, "HSE06": 24.0, "PBEsol": 21.5}}, "saddle": {"charge": 1, "net_spin_μB": 0, "structure_in_r²SCAN": {"point_group_within_0.04_Å": "m", "in_words": "One B lies between the sites, with 1 Se at 1.86 Å and 1 Zn at 1.94 Å. One Zn has 1 B at 1.94 Å and 2 Se at 2.35 Å, and lies 0.91 Å from a site of Zn, which in the perfect crystal has 4 neighbours at a mean 2.45 Å. The host's other largest moves are Se by 0.63 Å, Zn by 0.41 Å, Zn by 0.41 Å and Se by 0.38 Å.", "nearest_atoms_Å": ["Zn 0.27 0.27 -0.89", "B -0.27 -0.27 0.89", "Se -1.34 -1.34 1.99", "Se -1.20 1.91 -1.71", "Se 1.91 -1.20 -1.71", "Zn 0.48 -2.75 3.15", "Zn -2.75 0.48 3.15"]}, "Bader_charges_and_volumes_in_r²SCAN": "B +0.47 e and 13.4 Å³; Zn +0.70 e and 15.8 Å³", "elastic_dipole_eV": {"r²SCAN": [7.6, 7.6, 13.7, -2.4, -2.4, -2.0], "HSE06": [7.3, 7.3, 13.3, -2.1, -2.1, -2.1], "PBEsol": [7.2, 7.2, 12.6, -2.3, -2.3, -1.9]}, "relaxation_volume_Å3": {"r²SCAN": 23.6, "HSE06": 24.0, "PBEsol": 22.2}, "relaxation_volume_with_the_Fermi_level_at_the_conduction_band_Å3": {"r²SCAN": 34.1, "HSE06": 35.6, "PBEsol": 31.9}}, "hop": {"largest_moves_between_its_ends": "B by (0.9, 1.0, 0.0) Å, Se by (0.7, 0.7, -0.2) Å and Zn by (-0.2, -0.2, -0.8) Å", "barrier_eV": {"r²SCAN": 0.57, "HSE06": 0.69, "PBEsol": 0.89}, "migration_dipole_eV": {"r²SCAN": [2.2, 2.2, 8.2, -2.4, -2.4, -2.0], "HSE06": [2.5, 2.5, 8.5, -2.1, -2.1, -2.1], "PBEsol": [2.4, 2.4, 7.9, -2.3, -2.3, -1.9]}, "migration_volume_Å3": {"r²SCAN": 10.3, "HSE06": 11.6, "PBEsol": 10.5}, "slopes_of_the_barrier": {"meV_per_%_of_biaxial_strain": {"(0 0 1)": {"r²SCAN": 53, "HSE06": 47, "PBEsol": 45}, "(0 1 0), (1 0 0)": {"r²SCAN": -79, "HSE06": -81, "PBEsol": -74}}, "meV_per_%_of_strain_under_uniaxial_stress": {"[1 1 0]": {"r²SCAN": 47, "HSE06": 45, "PBEsol": 41}, "[1 -1 0]": {"r²SCAN": 7, "HSE06": 2, "PBEsol": 4}, "[1 0 -1], [0 1 -1]": {"r²SCAN": -63, "HSE06": -62, "PBEsol": -60}, "[0 1 1], [1 0 1]": {"r²SCAN": -16, "HSE06": -20, "PBEsol": -15}}}, "classical_rates_with_an_assumed_prefactor_of_1e13_per_s": {"at_400_°C": {"log10_of_hops_per_s": {"r²SCAN": 8.7, "HSE06": 7.8, "PBEsol": 6.4}, "factor_at_1_GPa_of_pressure": {"r²SCAN": 0.33, "HSE06": 0.29, "PBEsol": 0.32}, "range_of_the_methods_in_decades": 2.4}}}, "agreement_of_the_methods": "Each of the defect's volumes and slopes has 3 methods. Of the 10 that aren't close to zero, they agree on every sign, and their range is a median 11% of the largest size. With r²SCAN in VASP at 600 eV, on the same lattice, elastic constants and k-points, the migration volume is 10.5 Å³ against 10.3, which differs by 1% of the host's volume per atom. Its dipole's components change by up to 0.3 eV and its principal values by 0.3, of at most 9.4.", "series_in_r²SCAN": {"hydrostatic_pressure": {"volume_change_%": [-1.5, 0.0, 1.5], "pressure_GPa": [1.01, 0.0, -0.94], "lowest_form": {"mean_distance_from_B_to_its_1_nearest_Zn_Å": [1.927, 1.929, 1.932]}, "saddle": {"mean_distance_from_B_to_its_1_nearest_Se_Å": [1.861, 1.864, 1.867]}, "barrier_eV": [0.634, 0.57, 0.508]}, "biaxial_strain_on_(0 0 1)_unless_another_is_named": {"strain_%": [-2.0, -1.0, 0.0, 1.0, 2.0], "stress_GPa": [-1.73, -0.84, 0.0, 0.78, 1.52], "volume_change_per_unit_strain": 0.83, "lowest_form": {"mean_distance_from_B_to_its_1_nearest_Zn_Å": [1.927, 1.928, 1.929, 1.931, 1.933]}, "saddle": {"plane": ["(0 0 1)", "(0 0 1)", null, "(0 1 0)", "(0 1 0)"], "mean_distance_from_B_to_its_1_nearest_Se_Å": [1.85, 1.856, 1.864, 1.864, 1.861]}, "barrier_eV": [0.474, 0.52, 0.57, 0.492, 0.415]}, "uniaxial_stress_along_[1 1 0]_unless_another_is_named": {"strain_%": [-1.0, 0.0, 1.0], "stress_GPa": [-0.83, 0.0, 0.8], "volume_change_per_unit_strain": 0.42, "lowest_form": {"direction": ["[1 1 0]", null, "[1 -1 0]"], "mean_distance_from_B_to_its_1_nearest_Zn_Å": [1.93, 1.929, 1.932]}, "saddle": {"direction": ["[1 1 0]", null, "[1 0 -1]"], "mean_distance_from_B_to_its_1_nearest_Se_Å": [1.857, 1.864, 1.866]}, "barrier_eV": [0.589, 0.57, 0.57]}}, "run_times": ["r²SCAN relaxation and search for lower states of the perfect supercell, in our DFT code (256 atoms): 343 s on 32 vCPUs (Intel Xeon).", "r²SCAN relaxation and search for lower states, in our DFT code (257 atoms): 612 s on 32 vCPUs (AMD EPYC 9755).", "r²SCAN relaxations and searches for lower states under strain of the perfect supercell, in our DFT code, 6 runs (256 atoms): 743 to 1,732 s each on 32 vCPUs (AMD EPYC 9755, Intel Xeon 6975P-C).", "r²SCAN relaxations and searches for lower states under strain, in our DFT code (257 atoms): 4,155 s on 32 vCPUs (AMD EPYC 9755).", "r²SCAN saddle search and search for lower states, in our DFT code (257 atoms): 3,040 s on 32 vCPUs (AMD EPYC 9755).", "r²SCAN saddle searches and searches for lower states under strain, in our DFT code (257 atoms): 8,197 s on 32 vCPUs (AMD EPYC 9755).", "HSE06 relaxation and search for lower states of the perfect supercell, in our DFT code (256 atoms): 89 s on one H100.", "HSE06 relaxation and search for lower states, in our DFT code (257 atoms): 99 s on one H100.", "HSE06 saddle search and search for lower states, in our DFT code (257 atoms): 107 s on one H100.", "PBEsol relaxation and search for lower states of the perfect supercell, in our DFT code (256 atoms): 365 s on 32 vCPUs (AMD EPYC 9755).", "PBEsol relaxation and search for lower states, in our DFT code (257 atoms): 356 s on 32 vCPUs (AMD EPYC 9755).", "PBEsol saddle search and search for lower states, in our DFT code (257 atoms): 673 s on 32 vCPUs (AMD EPYC 9755)."]}